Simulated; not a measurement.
{"formula": "NdN", "space_group": "Fm-3m", "property": "the gap in a hybrid whose share of exact exchange follows the crystal's screening", "method": {"name": "a dielectric-dependent hybrid, starting from the crystal as relaxed in r²SCAN", "program": "dft", "run_in": "DD-r²SCANH", "in_general": "DD-r²SCANH is r²SCAN with a share 1/ε∞ of exact exchange at every range. Elements beyond Ni bring spin–orbit coupling, except beside some lanthanides. Zero-point motion, narrowing wide gaps by up to 1 eV, is omitted. Allowing for both, over 39 solids (Riemelmoser et al., 2026, Nat. Commun. 17, 8323) its mean error was 0.1 eV for gaps under 4.5 eV and 0.4 above. HSE06 rivals it only below 2 eV. The DFT code gives the permittivity and the levels, and our own scripts find the band edges among them.", "caveats": ["This hybrid has no fitted number, but its authors chose r²SCAN as its base by agreement with measured band gaps, and this crystal may have been among those compared.", "Our PAW files hold the 4f electrons of Nd in the core, as those of a trivalent ion, so its 4f moments and levels are left out unless a method treats that shell by name."]}, "notes": ["The DFT code calculated the crystal as relaxed in r²SCAN, with no atom moved, in the dielectric-dependent hybrid DD-r²SCANH, which here is r²SCAN with 4.8% exact exchange at every range.", "That share is the inverse of the electronic permittivity, which by perturbation theory in r²SCAN is 20.7.", "The 4f electrons of Nd are held in the core, so this is the gap between the other bands, and any 4f level inside it is missed. The hybrid's stated error wasn't measured on such crystals.", "The DFT code can't include spin–orbit coupling with that core."], "structure": {"cell": {"a": 5.156}, "sites": [["Nd", "4a", 0, 0, 0], ["N", "4b", 0.5, 0.5, 0.5]], "relaxed_in": "r²SCAN", "starting_structure": "a measured one from the Crystallography Open Database"}, "values": {"band_gap_by_DD-r²SCANH_in_eV": 0.36, "excess_of_the_least_direct_gap_over_the_band_gap_by_DD-r²SCANH_in_eV": 0.1, "electronic_permittivity_by_r²SCAN": 20.72}, "notes_on_the_results": {"notes": ["Band gap in DD-r²SCANH, without spin–orbit coupling: 0.36 eV, indirect, from Γ to X. The least direct gap is 0.46 eV, at X."]}, "run_times": {"this_calculation": ["r²SCAN DFPT permittivity and Born charges with their ground state (2 atoms, 10×10×10 k-mesh, 12×12×12 non-uniform k-mesh for the field's response in a reduced basis): 19 s on 4 vCPUs (AMD EPYC).", "r²SCAN-based global hybrid single point (2 atoms, 432 k-points): 4 s on 16 vCPUs (AMD EPYC).", "r²SCAN-based global hybrid single point with band energies, 2 runs (2 atoms, 432 k-points): 10 s (bands at 1 k-point) and 20 s (bands at 4 k-points) on 16 vCPUs (Intel Xeon).", "Together these used 10 vCPU-minutes."]}}